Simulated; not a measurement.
{"formula": "La2NiCu3As4", "space_group": "P-4m2", "property": "Bader charges", "method": {"name": "r²SCAN, with Bader's analysis of the density", "program": "our DFT code", "known_error": "In our tests on over 100 crystals, our DFT code's and VASP's mean charges of an element differed by 0.01 e in the median, and by about 0.3 e at most, in perchlorates, where our DFT code's match a calculation with all the electrons."}, "notes": ["Sites are numbered by element in the order of the structure's list, and are given only where an element's atoms differ by 0.05 e or more.", "A Bader charge is not an oxidation state: in a salt it's usually smaller, and in an alloy it also counts how the atoms share the space.", "Our own script averages the atoms' charges, and gives any maximum of the density on a bond between two like atoms of a non-metal or metalloid to those atoms.", "Electrons between the atoms, as in an electride, count as an atom's unless the density has a maximum there."], "structure": {"cell": {"a": 4.329, "c": 9.621}, "sites": [["La", "2g", 0, 0.5, 0.2418], ["Ni", "1a", 0, 0, 0], ["Cu", "1b", 0.5, 0.5, 0], ["Cu", "2g", 0, 0.5, 0.6236], ["As", "1c", 0.5, 0.5, 0.5], ["As", "1d", 0, 0, 0.5], ["As", "2g", 0, 0.5, 0.8741]], "relaxed_in": "r²SCAN", "starting_structure": "a calculated one from the Alexandria database"}, "values": {"mean_charges_e": {"La": 1.59, "Ni": -0.14, "Cu": 0.03, "As": -0.78}, "charges_of_unlike_sites_e": {"Cu1": 0.07, "Cu2": 0.01, "As1": -0.63, "As2": -0.63, "As3": -0.93}, "mean_basin_volumes_Å3": {"La": 21.2, "Ni": 14.0, "Cu": 13.3, "As": 21.0}}, "ground_state": {"method": "r²SCAN", "program": "our DFT code", "energy_above_hull_meV_per_atom": 63, "magnetic_order": "none"}, "run_times": {"this_property": ["Our DFT code, r²SCAN single point with Bader charges (10 atoms, 486 k-points): 57 s on 4 vCPUs (AMD EPYC)."]}}